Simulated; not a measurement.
{"formula": "Ba3SrIr2O9", "space_group": "C2/c", "property": "surface energy and work function", "of": {"face": "(0 0 1)", "termination": "half a plane of Sr, with O at 1.13 Å beneath it as cut"}, "method": {"name": "r²SCAN on a slab", "program": "dft"}, "notes": ["The cut leaves half of one plane on each side, and a face that ends in a whole plane can have very different values.", "The slab is bare and stoichiometric. A learned potential (PET-OMat) chose its cut and starting positions, from which r²SCAN relaxed it, with its middle held.", "The values leave out spin–orbit coupling.", "The remaining notes are on the crystal's structure and ground state.", "The magnetic orders were compared without spin–orbit coupling, which is strong on Ir, and can change which is lowest.", "r²SCAN can choose the wrong magnetic order, or give one to a crystal that really has none."], "caution": "Some of these results are doubtful; see the notes after them.", "values": {"surface_energy_J_per_m2": null, "work_function_eV": null}, "structure": {"cell": {"a": 6.029, "b": 10.322, "c": 14.891, "beta": 92.95}, "sites": [["Ba", "4e", 0, 0.0098, 0.25], ["Ba", "8f", 0.0076, 0.3331, 0.5899], ["Sr", "4a", 0, 0, 0], ["Ir", "8f", 0.0229, 0.336, 0.1663], ["O", "4e", 0, 0.4912, 0.25], ["O", "8f", 0.0444, 0.1817, 0.095], ["O", "8f", 0.1784, 0.4083, 0.4239], ["O", "8f", 0.2311, 0.0904, 0.8933], ["O", "8f", 0.2287, 0.2613, 0.2649]], "relaxed_in": "r²SCAN", "starting_structure": "a calculated one from the Materials Project", "slab": {"atoms": 60, "thickness_A": 14.9, "surface_cell": {"a": 6.03, "b": 10.32, "gamma": 90.0}}}, "ground_state": {"method": "r²SCAN", "program": "dft", "energy_above_hull_meV_per_atom": 13, "magnetic_order": "antiferromagnetic"}, "notes_on_the_results": {"notes": ["Those differ slightly, which adds to the error of any difference between the runs, and can by itself fail a check.", "The slab, or the cell that it's set against, may not have kept the crystal's state of spins and orbitals. So its figures are unreliable, and none is given as a value.", "The cut breaks 12.9 Ba–O (2.83 to 3.17 Å) and 9.6 Sr–O (2.36 to 2.39 Å) bonds per nm², besides 6.4 Ba–O (3.39 Å) contacts, for the two new faces together.", "The remaining notes are on the crystal's structure and ground state.", "Without a U, the gap in r²SCAN of a compound with moments on an open d shell can be several times too narrow.", "By the formula's charges, its Ir has four 5d electrons, and in an octahedron spin–orbit coupling usually leaves such an ion with no moment (J = 0). So the real crystal may well have no moments on Ir, and no order of them. In our tests K₂OsBr₆ and Ba₂YIrO₆ kept their moments even with the coupling, though both are really non-magnetic (Warzanowski et al., doi:10.1103/PhysRevB.108.125120, 2023; and Hammerath et al., arXiv:1707.06027, 2017)."], "on_the_method": {"known_error": "None applies, since it gives no value."}}, "run_times": {"this_property": ["The learned potential PET-OMat, first guess at the structure, which DFT may not use (60 atoms): 13 s on 4 vCPUs (AMD EPYC).", "The learned potential PET-OMat, screening and relaxations of candidate slabs, 4 runs: from 2.1 min (at most 96 atoms, 1 face) to 10 min (at most 164 atoms, 3 faces) on 16 vCPUs (AMD EPYC), summing to 19 min.", "r²SCAN relaxation in a fixed cell, 2 runs (60 atoms, spin-polarised, cell with vacuum): 6.1 min (18 k-points, 9 steps) and 6.8 min (24 k-points, 8 steps) on 16 vCPUs (AMD EPYC).", "r²SCAN relaxation in a fixed cell (120 atoms, 12 k-points, spin-polarised, cell with vacuum, 7 steps): 11 min on 32 vCPUs (AMD EPYC).", "r²SCAN single point, 7 runs (spin-polarised): from 3.1 min (60 atoms, 252 k-points) to 16 min (120 atoms, 20 k-points, cell with vacuum) on 16 vCPUs (AMD EPYC), summing to 46 min.", "r²SCAN relaxation in a fixed cell (60 atoms, 24 k-points, spin-polarised, cell with vacuum, 7 steps): 59 min on 16 vCPUs (AMD EPYC).", "r²SCAN relaxation in a fixed cell (60 atoms, 24 k-points, spin-polarised, cell with vacuum, 11 steps): 5.2 h on 32 vCPUs (Intel Xeon).", "r²SCAN single point, with its SCF unconverged (60 atoms, 54 k-points, spin-polarised, cell with vacuum): 1.7 h on 16 vCPUs (AMD EPYC).", "r²SCAN single point (60 atoms, 54 k-points, spin-polarised, cell with vacuum): 82 min on 32 vCPUs (Intel Xeon).", "r²SCAN single point with band energies, 2 runs (spin-polarised, cell with vacuum): 8.0 min (60 atoms, 54 k-points, bands at 17 k-points) and 20 min (120 atoms, 20 k-points, bands at 14 k-points) on 16 vCPUs (AMD EPYC).", "r²SCAN relaxation in a fixed cell, with its SCF unconverged (60 atoms, 24 k-points, spin-polarised, cell with vacuum): 32 min on 16 vCPUs (AMD EPYC).", "Together these used 296 vCPU-hours.", "These runs were for 5 cuts of its faces together."]}}